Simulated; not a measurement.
{"property": "binding energies and charge levels of a defect pair", "host": "wurtzite GaN", "formula": "GaN", "space_group": "P6_3mc", "defect": "Be on a site of Ga next to In on a site of Ga", "symbol": "Be_Ga–In_Ga", "method": "The defects' values and the gaps are calculated by DFT, and not measured. The main ones are the hybrid HSE06's, with r²SCAN's beside them where those were obtained. The program is the DFT code, a plane-wave PAW code, at 420 eV, with one mean-value k-point in each supercell. In every functional the cell is held at r²SCAN's lattice, and the host's sites and the distances between them are r²SCAN's. At each charge r²SCAN relaxed many starts in the small cell (sites, bonds made or broken, spins and random moves), and the best of those in the main cell. HSE06 then relaxed the best few at the charges that might be stable, with further starts where a carrier might settle on one atom. Charged cells have Kumagai and Oba's correction (Phys. Rev. B 89, 195205), by our own code, with the static permittivity. Band edges are the perfect crystal's in the same functional, a hybrid's from a coarse mesh plus r²SCAN's change to a fine one, and they aren't shifted to the measured gap. As a check of the size, r²SCAN's lowest structures were relaxed again in the large cell. There is no spin–orbit coupling, dispersion term or vibrational energy. Each run's spin is collinear and fixed. Open shells with no net spin were tried only on dangling bonds in a covalent crystal, or where some moments had turned over by themselves. Holes on separate anions were mostly tried only with parallel spins, so their net spin is undecided.", "known_error": "Against 60 measured levels of pairs, most of them in Si and none a deep one in an oxide, this method's HSE06 missed by 0.09 eV on average and by at most 0.42, so close levels or spins may be in the wrong order, and 14 of the 60 came out metastable or at or beyond a band's edge. Against 18 measured binding energies HSE06 missed by 0.21 eV on average and by at most 0.74, nearly always binding too strongly. Other functionals' values weren't checked against measurements. Levels in wide-gap oxides and nitrides are probably less sure, since they move with the share of exact exchange. The large cell moved about 95% of r²SCAN's levels and bindings by 0.09 eV or less, though it tends to move a layered host's further. Searching 61 defects again, with three times the random moves, found a lower state in HSE06 for 5 of them, by 0.2 to 0.5 eV, and at 7 of 183 stable charges.", "definitions": "The two parts are nearest neighbours of their kinds of site, and an interstitial lies beside its partner or on an atom beside it. A binding energy is the separate parts' energy less the pair's, so it's positive where they attract. At a fixed charge the parts share it in the cheapest way that their counted states allow, which may leave a hole (h⁺) or an electron (e⁻) to the crystal. At a given Fermi level each has its own stable charge, and electrons come and go at that level. A neutral defect is the lowest of its neutral state and its charged ones with their carriers given to the crystal, at the band's edge or self-trapped. Each charge has the lowest sites, shape and spin that were found for it, so a level may join states on unlike sites. Levels are thermodynamic. Stable charges, structures and unlabelled values are HSE06's. A level at or just beyond an edge is of a localised state, and may lie inside the real gap, above all where HSE06's is too narrow. Another functional's values are for the same charges, from its own valence band, and may lie outside its own gap. They're left out where no such state was obtained in it, or its lowest isn't counted. A state isn't counted if a carrier has over 30% of its weight spread on the far half of the atoms, so shallow, hydrogen-like levels are missing, and such a donor or acceptor shows as charged across the gap. Nor is one in which the host breaks down at an extreme charge, by joining its anions with more holes than the parts bring or by further atoms leaving their sites, though most that have a milder charge's shape do count, as do most pairs with v_O at +2. Such states weren't searched in full. A state's energy is its cell's less the perfect cell's, with its electrons exchanged at the valence band's top and no reservoir for its atoms. Its nearest atoms are in Å from its middle. An atom's moment is the spin in its share of the cell, which can be a neighbour's dangling bond's. A small v is a vacancy.", "notes_with_values_in_HSE06_unless_they_name_another_method": [], "band_gap_eV": {"HSE06": 3.2, "r2SCAN": 2.35}, "binding_energies": {"at_fixed_charge": [{"reaction": "Be_Ga(0) + In_Ga(0) → Be_Ga–In_Ga(0)", "binding_eV": {"HSE06": 0.09}}, {"reaction": "Be_Ga(-1) + In_Ga(0) → Be_Ga–In_Ga(-1)", "binding_eV": {"HSE06": 0.07, "r2SCAN": 0.07, "r2SCAN_in_the_large_cell": 0.06}}], "by_fermi_level_in_HSE06": [{"fermi_level": "the valence band's top", "reaction": "Be_Ga(0) + In_Ga(0) → Be_Ga–In_Ga(0)", "binding_eV": {"HSE06": 0.09}}, {"fermi_level": "mid-gap", "reaction": "Be_Ga(-1) + In_Ga(0) → Be_Ga–In_Ga(-1)", "binding_eV": {"HSE06": 0.07}}, {"fermi_level": "the conduction band's bottom", "reaction": "Be_Ga(-1) + In_Ga(0) → Be_Ga–In_Ga(-1)", "binding_eV": {"HSE06": 0.07}}], "between_neutral_defects_in_HSE06": {"binding_eV": {"HSE06": 0.09}, "with_their_carriers_in_the_crystal": []}, "further_apart_in_r2SCAN": {"charge": -1, "about": "Some pairings beyond nearest neighbours, on the nearest pair's kinds of site, each relaxed once at its spin, with no search. A negative energy means that it's bound more strongly.", "pairings": [{"sites_apart_Å": 4.5, "energy_above_the_nearest_pair_eV": {"r2SCAN": 0.06}}, {"sites_apart_Å": 4.5, "energy_above_the_nearest_pair_eV": {"r2SCAN": 0.07}}]}}, "stable_charges_in_HSE06": [0, -1], "charge_transition_levels": [{"transition": "(0/-1)", "above_valence_band_eV": {"HSE06": 0.43}, "below_conduction_band_in_HSE06_eV": 2.77}], "parts_alone": {"Be_Ga": {"stable_charges_in_HSE06": [0, -1], "charge_transition_levels": [{"transition": "(0/-1)", "above_valence_band_eV": {"HSE06": 0.41, "r2SCAN": -0.09}, "below_conduction_band_in_HSE06_eV": 2.79}]}, "In_Ga": {"stable_charges_in_HSE06": [0], "charge_transition_levels": []}}, "states": [{"method": "HSE06", "charge": 0, "stable_for_fermi_levels_eV": [0.0, 0.43], "net_spin_μB": 1, "structure": "One Be lies 0.47 Å from a 4-fold site of Ga, with 3 N at 1.68 to 1.72 Å. One In lies on a 4-fold site of Ga, with 4 N at 2.10 to 2.12 Å. Those two atoms are 3.19 Å apart. Its largest moments, in μB, are 0.80 on N.", "energy_eV": {"HSE06": 1875.5}, "of_which_Kumagai_Oba_correction_eV": 0, "nearest_atoms": ["Be -0.79 -1.37 -0.22", "In 0.79 1.37 0.22", "N -0.89 0.30 -0.44", "N -2.25 -2.21 -0.39", "N 0.72 -2.18 -0.38", "N 2.55 0.44 -0.45", "N 0.84 1.43 2.34", "N 0.83 3.38 -0.44", "N -0.75 -1.32 2.45"], "next_state_found": {"method": "HSE06", "higher_by_eV": {"HSE06": 0.07}, "net_spin_μB": 1, "structure": "One Be lies 0.35 Å from a 4-fold site of Ga, with 3 N at 1.69 to 1.72 Å. One In lies on a 4-fold site of Ga, with 4 N at 2.10 to 2.13 Å. Those two atoms are 2.89 Å apart. Its largest moments, in μB, are 0.77 on N."}}, {"method": "HSE06", "charge": -1, "stable_for_fermi_levels_eV": [0.43, 3.2], "net_spin_μB": 0, "structure": "One Be lies on a 4-fold site of Ga, with 4 N at 1.78 to 1.85 Å. One In lies on a 4-fold site of Ga, with 4 N at 2.09 to 2.13 Å. Those two atoms are 3.15 Å apart.", "energy_eV": {"HSE06": 1875.928}, "of_which_Kumagai_Oba_correction_eV": 0.19, "nearest_atoms": ["Be -0.79 -1.36 0.00", "In 0.79 1.36 0.00", "N -0.89 0.30 -0.64", "N -2.26 -2.23 -0.59", "N 0.74 -2.20 -0.59", "N -0.76 -1.33 1.85", "N 2.56 0.43 -0.67", "N 0.84 1.42 2.11", "N 0.84 3.38 -0.67"]}], "search": {"charges_tried": [-3, -2, -1, 0, 1, 2, 3], "r2SCAN_relaxations_in_the_small_cell": 231, "r2SCAN_relaxations_in_the_main_cell": 11, "HSE06_relaxations": 12}, "host_crystal": {"lattice": "relaxed in r²SCAN", "primitive_cell_Å": ["3.1830 0.0000 0.0000", "-1.5915 2.7566 0.0000", "0.0000 0.0000 5.1833"], "atoms_Å": ["Ga 0.0000 1.8377 0.0001", "Ga 1.5915 0.9189 2.5917", "N 0.0000 1.8377 1.9530", "N 1.5915 0.9189 4.5447"], "static_permittivity_in_r2SCAN_xx_yy_zz": [9.6, 9.6, 10.6], "supercells": {"small": {"atoms": 72, "nearest_image_Å": 9.9}, "main": {"atoms": 156, "nearest_image_Å": 12.6, "matrix": [[3, -1, 1], [-2, -3, 2], [1, -2, -2]], "k_point": [0.23, 0.27, 0.25]}, "large": {"atoms": 312, "nearest_image_Å": 16.4}}}, "run_times": ["search of many r²SCAN relaxations, four at a time, in the small cell, 10 runs (72 atoms): 344 to 1,041 s each on 16 vCPUs (AMD EPYC).", "r²SCAN relaxation, in the main cell, 16 runs: 49 to 148 s each on 8 vCPUs (AMD EPYC, Intel Xeon).", "HSE06 band edges, in the primitive cell (4 atoms): 11 s on 32 vCPUs (AMD EPYC).", "r²SCAN band edges, in the primitive cell, 2 runs (4 atoms): 6 to 9 s each on 32 vCPUs (AMD EPYC).", "HSE06 relaxation, in the main cell, 13 runs: 6 to 25 s each on one H100.", "r²SCAN relaxation, in the large cell: 58 s on 32 vCPUs (AMD EPYC).", "r²SCAN relaxation, in the large cell, 2 runs: 5 to 10 s each on one H100."]}